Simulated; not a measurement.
{"film": "amorphous Y₂Si₂O₇", "guest": "Ir", "method": "Plane-wave PAW DFT in our DFT code, at Γ, in fixed periodic cells with one added atom of the guest. Many starts were proposed by a learned potential, and r²SCAN found every structure here, with a cutoff of 330 eV, coarse grids and a held total spin. Energies are single points at those structures, with a free spin and the program's search for lower electronic states, in r²SCAN, r²SCAN+rVV10 and PBEsol at 570 eV, and in HSE06 and DD-PBE0 at 510 eV. (The cutoffs are smooth, and the program's warnings quote their upper ends, 10% higher.) Another method may prefer another site, spin or path than r²SCAN's. DD-PBE0 is PBE0 with 1/ε∞ of exact exchange, here 0.32. A full shell with a wide gap was tested for a magnetic state only in r²SCAN. There is no spin–orbit coupling, and no thermal or zero-point term. A cell's highest filled and lowest empty Kohn–Sham levels are given where they lie at the guest, shifted for its images, which can put them outside the gap.", "cells": "The film is modelled by 5 periodic cells, with no surface, which were chosen from 8 for a low energy and a wide gap. They were quenched from the melt, with springs to keep hot anions from pairing: 5 by the learned potential NEP89, under 1 GPa, at a median of about 9 K/ps. The learned potential PET-MAD-S 1.6 then annealed each briefly and kept whichever of 210 or more local disturbances lowered it, and r²SCAN+rVV10 relaxed it to zero stress. This record uses 2 of them.", "check_against_measurements": "We found no measured energy of solution or charge level to check these against. Ten ions' bonds in silica, two silicate glasses and As₂Se₃ were a mean of 3.7% from those in X-ray absorption, and mostly too long, which missed our mark of 3%. The measured ions have compensating charges nearby, which these lack, and six are in a glass of another composition.", "known_errors": "Cells scatter by a median 0.14 eV, and in 10 trials another seed's first search moved the stablest energy by a mean of 0.15 eV (each about 6% of a typical one), and at worst by 0.65 eV. In cells four times as large, 9 energies at charge +1 moved by a mean of 0.02 eV (about 1%), 16 at +2 by 0.10 eV (2%), and 10 at higher charges by 0.25 eV (5%), and at worst by 0.53 eV. About a tenth of charged sites have a potential that is centred away from the guest, and can be further off. VASP's r²SCAN, at the same structures, differed from 21 energies of solution by a mean of 0.04 eV (1.5%). A search twice as hard found a site over 0.1 eV lower for 16 of 81 charges, and ended that much higher for 3. Real films have rarer and deeper sites, and other defects, than a few small cells do, and their density may differ.", "film_alone": {"atoms_in_a_cell": {"O": 70, "Si": 20, "Y": 20}, "density_g_per_cm3": 4.04, "r²SCAN_permittivity_at_Γ_as_a_median_of_three_cells": {"static": 10.99, "optical": 3.09}, "gap_at_Γ_eV": {"r²SCAN": 4.9, "r²SCAN+rVV10": 4.79, "PBEsol": 4.26, "HSE06": 6.02, "DD-PBE0": 7.46}}, "definitions": "An energy of solution is that of moving one atom from its own crystal (fcc Ir, relaxed in each semilocal method on a dense mesh), or from the vacuum, to the lowest site found in a cell. Any electrons go to or from the middle of that method's gap. A real contact sets another Fermi level, and each eV higher adds the charge × 1 eV, so a negative energy needn't mean that the metal dissolves. A charge is the whole cell's, and needn't be the guest's oxidation state. Its images are corrected by Kumagai and Oba's scheme. Charges from −1 to +3 were tried. A learned potential relaxed over 100 starts in a cell, in its voids and its bonds, and at each charge r²SCAN relaxed the lowest few and some others. In cell 1 r²SCAN also started from low sites found there for Ru, W and Mo. In cell 2 r²SCAN also started from low sites found there for Ru. The guest replaces no atom, so a slow reaction with the film could end lower. A charge has values only if r²SCAN leaves no loose electron, hole or spin in the film in at least half of the cells, though the film's own bonds may take up or give a pair of electrons. A level under 0 or over the gap lies in a band. Two of the film's atoms count as bonded up to 0.33 Å over their covalent radii's sum, unless both are Si, Ge, B or P and they share two or more N, O or C neighbours. A bond is listed as broken or made only if their distance also changes by over 0.5 Å, and a metal's contacts with metals, Si or Ge aren't listed.", "stablest_charge_at_mid-gap": {"r²SCAN": "+2", "PBEsol": "+2", "HSE06": "+2", "DD-PBE0": "+2"}, "its_mean_energy_of_solution_eV": {"from_the_free_atom": {"r²SCAN": -3.96, "r²SCAN+rVV10": -4.57, "PBEsol": -4.9, "HSE06": -3.99, "DD-PBE0": -4.18}}, "references'_moments_μB": {"the_free_atom": 3.0}, "mean_charge_levels_over_the_valence_edge_eV": {"r²SCAN": {"+3/+2": 0.99, "+2/−1": 2.69}, "r²SCAN+rVV10": {"+3/+2": 0.99, "+2/−1": 2.68}, "PBEsol": {"+3/+2": 0.87, "+2/−1": 2.27}, "HSE06": {"+3/+2": 1.79, "+2/−1": 3.58}, "DD-PBE0": {"+3/+2": 2.58, "+2/−1": 4.47}}, "methods_agree_on": {"the_stablest_charge": true, "the_sign_from_its_crystal": true, "the_sign_from_the_free_atom": true}, "by_charge": {"−1": {"mean_from_its_crystal_eV": {"r²SCAN": 3.86, "r²SCAN+rVV10": 3.86, "PBEsol": 3.9}, "mean_from_the_free_atom_eV": {"r²SCAN": -3.25, "PBEsol": -4.48, "HSE06": -2.28, "DD-PBE0": -1.95}, "r²SCAN_lowest_sites": {"cell 1": {"from_its_crystal_eV": 3.57, "charge_correction_in_that_eV": 0.18, "film's_bonds_changed": {"broken": {"Si–O": 1}}, "neighbours_Å": "O 2.04, O 2.05, Si 2.22", "guest's_Bader_charge_e": -0.76, "cell's_moment_μB": 0, "highest_filled_level": {"over_the_film's_valence_edge_eV": 2.33, "share_on_the_guest": 0.63}, "atoms_within_3.6_Å_of_the_guest_xyz": "O 1.39 -0.98 -1.11; O -1.63 1.02 0.70; Si 0.99 1.46 1.35; Y -1.08 2.33 -0.94; Y -1.49 -0.14 2.48; Si 0.87 -2.46 -1.57; O 0.16 -1.60 2.62; O 0.57 2.97 0.76; O -0.83 -2.44 -1.79; O 0.53 1.31 2.91; O 2.60 1.44 1.36; O 2.37 1.41 -1.87; Y 3.34 0.13 -0.29; O -1.95 1.05 -2.62"}, "cell 2": {"from_its_crystal_eV": 4.14, "charge_correction_in_that_eV": 0.17, "film's_bonds_changed": {"broken": {"Y–O": 1, "Si–O": 1}, "made": {"Y–O": 3}}, "neighbours_Å": "O 2.08, O 2.08, Si 2.25, Y 2.64, Y 2.75", "guest's_Bader_charge_e": -0.73, "cell's_moment_μB": 0, "highest_filled_level": {"over_the_film's_valence_edge_eV": 1.81, "share_on_the_guest": 0.68}, "atoms_within_3.6_Å_of_the_guest_xyz": "O -0.44 1.59 1.26; O 0.34 -1.39 -1.51; Si -0.03 -1.60 1.58; Y -2.25 1.37 0.14; O -0.92 1.86 -1.79; Y 1.67 2.04 0.78; Si -0.28 -2.79 -1.01; Y 0.17 0.38 -2.99; O -0.25 -2.95 0.61; O 1.41 -1.59 2.38; O 2.40 1.84 -1.42; O -3.15 -0.43 1.10; O 3.10 0.13 1.39; O -1.07 -1.71 2.79; O 1.42 1.11 3.02; Si 2.24 -0.24 2.79"}}}, "0": {"mean_from_its_crystal_eV": {"r²SCAN": 3.91, "r²SCAN+rVV10": 3.86, "PBEsol": 4.24}, "mean_from_the_free_atom_eV": {"r²SCAN": -3.19, "PBEsol": -4.13, "HSE06": -2.51, "DD-PBE0": -2.38}, "r²SCAN_lowest_sites": {"cell 1": {"from_its_crystal_eV": 3.54, "film's_bonds_changed": {"broken": {"Y–O": 7, "Si–O": 1}, "made": {"Y–O": 7}}, "neighbours_Å": "O 1.92, O 2.06, Si 2.22, Y 3.12", "guest's_Bader_charge_e": -0.21, "cell's_moment_μB": 1.0, "guest's_Hirshfeld_moment_μB": 0.77, "highest_filled_level": {"over_the_film's_valence_edge_eV": 1.88, "share_on_the_guest": 0.58}, "lowest_empty_level": {"over_the_film's_valence_edge_eV": 2.86, "share_on_the_guest": 0.69}}, "cell 2": {"from_its_crystal_eV": 4.29, "film's_bonds_changed": {"broken": {"Y–O": 20, "Si–O": 1}, "made": {"Y–O": 20, "Si–O": 2}}, "neighbours_Å": "O 2.04, O 2.16, O 2.30, Y 2.80", "guest's_Bader_charge_e": -0.0, "cell's_moment_μB": 1.0, "guest's_Hirshfeld_moment_μB": 0.75, "highest_filled_level": {"over_the_film's_valence_edge_eV": 2.46, "share_on_the_guest": 0.79}, "lowest_empty_level": {"over_the_film's_valence_edge_eV": 4.02, "share_on_the_guest": 0.59}, "atoms_within_3.6_Å_of_the_guest_xyz": "O 0.50 1.82 0.79; O -0.31 -1.84 -1.09; O -0.36 1.40 -1.79; Y -2.36 1.23 -0.88; Y 0.94 -2.84 0.52; O 2.68 -1.60 -0.18; Y -1.16 1.93 2.31; O 0.76 -1.77 2.60; Si -1.86 -2.16 -1.54; O -2.60 -0.76 -1.85; Si 1.83 2.21 1.64; O -2.95 0.80 1.29; Si 0.57 2.71 -1.93; O 2.74 0.87 1.82"}}}, "+1": {"mean_from_its_crystal_eV": {"r²SCAN+rVV10": 3.3, "PBEsol": 3.62}, "mean_from_the_free_atom_eV": {"r²SCAN+rVV10": -4.28, "PBEsol": -4.75, "HSE06": -3.42, "DD-PBE0": -3.42}, "r²SCAN_lowest_sites": {"cell 1": {"from_its_crystal_eV": 2.85, "charge_correction_in_that_eV": 0.12, "film's_bonds_changed": {"broken": {"Y–O": 5}, "made": {"Y–O": 3}}, "neighbours_Å": "O 2.03, O 2.04, O 2.14, O 2.18", "guest's_Bader_charge_e": 0.44, "cell's_moment_μB": 0, "highest_filled_level": {"over_the_film's_valence_edge_eV": 1.96, "share_on_the_guest": 0.71}, "atoms_within_3.6_Å_of_the_guest_xyz": "O 1.90 0.52 -0.50; O 0.59 -0.94 1.71; O -1.92 -0.63 0.71; O -0.40 0.93 -1.93; Y -0.88 -2.62 0.72; Y -2.59 0.23 -1.20; O 0.21 3.04 0.23; Y 2.76 -1.16 0.76; O -2.42 2.12 0.32; Y -2.30 0.95 2.23; O 2.30 -2.26 -1.12; Si -1.34 3.24 -0.15; O -0.33 -3.29 -1.32; Y 2.30 2.68 -0.61; Y 2.61 -0.31 -2.44"}, "cell 2": {"charge_correction_in_that_eV": 0.09, "film's_bonds_changed": {"broken": {"Y–O": 20, "Si–O": 1}, "made": {"Y–O": 18, "Si–O": 2}}, "neighbours_Å": "O 2.03, O 2.03, O 2.14", "guest's_Bader_charge_e": 0.47, "cell's_moment_μB": 0, "highest_filled_level": {"over_the_film's_valence_edge_eV": 1.59, "share_on_the_guest": 0.77}, "lowest_empty_level": {"over_the_film's_valence_edge_eV": 3.38, "share_on_the_guest": 0.59}, "atoms_within_3.6_Å_of_the_guest_xyz": "O 0.46 1.79 0.84; O -0.29 1.24 -1.58; O -0.32 -1.85 -1.03; Y -2.45 1.18 -0.89; O 0.60 -1.69 2.29; O 2.58 -1.68 -0.19; Si 0.57 2.63 -1.84; Si -1.85 -2.21 -1.54; Y -1.24 2.00 2.29; Si 1.83 2.17 1.64; O -2.94 0.71 1.28; O -2.58 -0.80 -1.88; O 2.70 0.80 1.78; Y 0.94 -3.19 0.36"}}}, "+2": {"mean_from_the_free_atom_eV": {"r²SCAN": -3.96, "r²SCAN+rVV10": -4.57, "PBEsol": -4.9, "HSE06": -3.99, "DD-PBE0": -4.18}, "r²SCAN_lowest_sites": {"cell 1": {"from_its_crystal_eV": 2.97, "charge_correction_in_that_eV": 0.39, "film's_bonds_changed": {"broken": {"Y–O": 10, "Si–O": 1}, "made": {"Y–O": 7, "Si–O": 1}}, "neighbours_Å": "O 1.97, O 2.03, O 2.08, O 2.13", "guest's_Bader_charge_e": 0.91, "cell's_moment_μB": 1.0, "guest's_Hirshfeld_moment_μB": 0.74, "highest_filled_level": {"over_the_film's_valence_edge_eV": 1.5, "share_on_the_guest": 0.64}, "lowest_empty_level": {"over_the_film's_valence_edge_eV": 2.86, "share_on_the_guest": 0.64}}, "cell 2": {"from_its_crystal_eV": 3.31, "charge_correction_in_that_eV": 0.58, "film's_bonds_changed": {"broken": {"Y–O": 20, "Si–O": 1}, "made": {"Y–O": 18, "Si–O": 2}}, "neighbours_Å": "O 2.02, O 2.04, O 2.06, O 2.08, O 2.60, Y 2.80", "guest's_Bader_charge_e": 1.05, "cell's_moment_μB": 1.0, "guest's_Hirshfeld_moment_μB": 0.81, "highest_filled_level": {"over_the_film's_valence_edge_eV": 1.06, "share_on_the_guest": 0.66}, "lowest_empty_level": {"over_the_film's_valence_edge_eV": 1.93, "share_on_the_guest": 0.74}, "atoms_within_3.6_Å_of_the_guest_xyz": "O -1.72 -0.88 0.59; O 1.95 0.45 -0.42; O -0.76 0.01 -1.92; O 0.37 0.27 2.03; O 1.48 -1.83 1.11; Y -0.36 -2.77 0.11; Si 1.18 -1.05 2.53; Si -0.33 -1.31 -2.80; O 1.14 2.83 -0.78; Si 2.27 1.79 -1.27; Si -3.27 -0.55 0.34; O -1.33 2.91 -0.97; O 1.29 -1.39 -2.89; O -0.94 -2.66 -2.13; Y 3.44 -0.96 0.27"}}}, "+3": {"mean_from_its_crystal_eV": {"r²SCAN": 4.6, "r²SCAN+rVV10": 4.41, "PBEsol": 4.74}, "mean_from_the_free_atom_eV": {"r²SCAN": -2.5, "r²SCAN+rVV10": -3.16, "PBEsol": -3.64, "HSE06": -2.78, "DD-PBE0": -3.03}, "r²SCAN_lowest_sites": {"cell 1": {"from_its_crystal_eV": 3.66, "charge_correction_in_that_eV": 1.13, "film's_bonds_changed": {"broken": {"Y–O": 10, "Si–O": 1}, "made": {"Y–O": 6, "Si–O": 1}}, "neighbours_Å": "O 1.94, O 1.97, O 2.08, O 2.10, O 2.15", "guest's_Bader_charge_e": 1.31, "cell's_moment_μB": 0, "highest_filled_level": {"over_the_film's_valence_edge_eV": 0.61, "share_on_the_guest": 0.6}, "lowest_empty_level": {"over_the_film's_valence_edge_eV": 2.31, "share_on_the_guest": 0.55}, "atoms_within_3.6_Å_of_the_guest_xyz": "O 1.84 0.41 -0.47; O -0.64 -0.76 1.70; O 0.74 -1.93 -0.22; O -0.18 2.07 0.25; O -0.13 0.64 -2.05; Si -1.67 2.67 -0.01; O -2.82 1.65 0.49; Y 2.96 -1.33 0.69; Si 0.47 -2.94 -1.51; Y -1.46 -2.89 0.90; O 2.52 0.29 2.22; Y 2.03 2.62 -0.68; Y 2.25 -0.44 -2.51; Si -1.00 1.86 -2.73; Y -2.61 0.50 2.36; O 0.62 -2.05 -2.85"}, "cell 2": {"from_its_crystal_eV": 5.55, "charge_correction_in_that_eV": 1.25, "film's_bonds_changed": {"broken": {"Y–O": 20, "Si–O": 1}, "made": {"Y–O": 15, "Si–O": 2}}, "neighbours_Å": "O 2.04, O 2.10, O 2.10, O 2.17, O 2.18, O 2.19", "guest's_Bader_charge_e": 1.42, "cell's_moment_μB": 0, "highest_filled_level": {"over_the_film's_valence_edge_eV": -0.14, "share_on_the_guest": 0.66}, "lowest_empty_level": {"over_the_film's_valence_edge_eV": 2.48, "share_on_the_guest": 0.58}, "atoms_within_3.6_Å_of_the_guest_xyz": "O -1.43 1.25 -0.76; O -0.43 1.17 1.68; O 0.99 1.77 -0.56; O -1.16 -1.84 0.02; O 0.98 -0.93 -1.72; O 1.48 -1.45 0.71; Si -0.42 2.54 -0.92; Si 1.82 -2.02 -0.79; Si 0.88 1.96 2.41; O 3.31 0.21 -0.45; Y 2.03 1.03 -2.51; O 1.89 0.74 2.74; Si -2.68 -2.20 -0.56; Y -0.01 -3.23 1.42"}}}}, "doubts": ["Some of these results are doubtful; see the notes after them."], "notes_on_the_results": {"doubts": ["At charge −1 in cell 2, a site that was lower only by the film's own settling was passed over.", "At charge 0 in cell 2, the film ends 1.49 eV lower in r²SCAN once the guest is taken out again, and that gain isn't counted.", "At charge +1 in cell 2, the film ends 1.49 eV lower in r²SCAN once the guest is taken out again, and that gain isn't counted.", "At charge +2 in cell 2, the film ends 0.08 eV lower in r²SCAN once the guest is taken out again, and that gain isn't counted.", "At charge +3 in cell 2, the film ends 1.49 eV lower in r²SCAN once the guest is taken out again, and that gain isn't counted."]}, "run_times": ["the guest's starting places, by geometry alone, 2 runs: 19 to 37 s each on 4 vCPUs (Intel Xeon).", "relaxations with a learned potential, and not DFT, 20 runs (111 atoms): 7 to 33 s each on one shared H100.", "relaxations at each charge, in r²SCAN at the searches' cutoff, in our DFT code, 2 runs (111 atoms): 238 to 244 s each on one H100.", "relaxations at each charge, in r²SCAN at the searches' cutoff, in our DFT code, 11 runs (111 atoms): 126 to 2,069 s each on 4 vCPUs (AMD EPYC, AMD EPYC 9755).", "relaxations of the film with the guest taken out, in r²SCAN at the searches' cutoff, in our DFT code, 8 runs (110 atoms): 112 to 702 s each on 4 vCPUs (AMD EPYC 9755).", "single points in r²SCAN, with the search for lower states, in our DFT code, 7 runs (110 atoms): 102 to 423 s each on 8 vCPUs (AMD EPYC 9755).", "single points in r²SCAN, then r²SCAN+rVV10, then PBEsol, with the search for lower states, in our DFT code, 12 runs (110 to 111 atoms): 135 to 526 s each on 8 vCPUs (AMD EPYC 9755, Intel Xeon).", "single points in HSE06, then DD-PBE0, with the search for lower states, in our DFT code, 2 runs (110 atoms): 15 to 20 s each on one H200.", "single points in HSE06, then DD-PBE0, with the search for lower states, in our DFT code, 10 runs (111 atoms): 32 to 61 s each on one H100.", "the free atom in r²SCAN, in our DFT code (1 atoms): 272 s on 8 vCPUs (AMD EPYC).", "the free atom in r²SCAN+rVV10, in our DFT code (1 atoms): 353 s on 8 vCPUs (AMD EPYC).", "the free atom in PBEsol, in our DFT code (1 atoms): 389 s on 8 vCPUs (AMD EPYC).", "the free atom in HSE06, in our DFT code (1 atoms): 138 s on 8 vCPUs (AMD EPYC).", "the free atom in DD-PBE0, in our DFT code (1 atoms): 172 s on 8 vCPUs (Intel Xeon).", "the guest's own crystal, relaxed in r²SCAN, in our DFT code (1 atoms): 13 s on 8 vCPUs (AMD EPYC).", "the guest's own crystal, relaxed in r²SCAN+rVV10, in our DFT code (1 atoms): 15 s on 8 vCPUs (AMD EPYC).", "the guest's own crystal, relaxed in PBEsol, in our DFT code (1 atoms): 10 s on 8 vCPUs (AMD EPYC)."]}